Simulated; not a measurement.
{"material": "Pm-3m RuAl(111) on P6₃/mmc Nb₂GaC(0001)", "family": "joints between two conductors", "design": {"substrate": "Nb2GaC", "film": "RuAl", "fit": 1}, "method": "One abrupt interface between two stoichiometric slabs in vacuum, at 0 K, with the film strained to the substrate. Indices are on the axes of each space group's standard setting. Each crystal was relaxed beforehand in r²SCAN+rVV10 in VASP. The learned potential PET-MAD ranked its faces and endings, and with D3 chose the arrangement, and but for magnetic metals and some other magnets set the film's thinning and inner displacements and each slab's far face, which DFT holds as they are. r²SCAN+rVV10 in our DFT code (PAW, 480 eV, dipole correction) relaxed up to 6 Å on each side of the interface, and the same atoms of each slab alone, for up to three pairs of endings. The values are those of the pair with the highest work of separation less the cost of its two cuts, which is the potential's less what the bare slabs gain in DFT.", "check_against_measurements": {"summary": "The works were compared with published values for 30 pairs. The 6 pairs of solid elements, whose values rest on estimated surface energies, were 0.27 J/m² off (root mean square), but the 24 of a metal on a carbide, nitride or boride, mostly measured as liquid drops and then raised by 28% (the median by which the solid metals' calculated surface energies exceed their liquids' measured surface tensions), were 1.3 J/m² too high on average, and their differences hardly beat predicting none (1.15 against 1.26 J/m²). The work functions of 41 faces, nearly all of elements, were 0.31 eV off, and 0.11 eV too low on average. Works between other compounds, and the distance, are unchecked. About a fifth of the library was added after this comparison: most of its magnets, ordered alloys and semimetals, every crystal of over 24 atoms, and those with Pr, Nd or a noble gas.", "properties": {"work of separation": {"bar": "missed, with an error in a change of 1.18 J/m², against a bar of 0.45 and 1.44 for predicting no change", "least_change_taken_as_resolved": "1.45 J/m²"}, "contact potential": {"bar": "missed, with an error in a change of 0.41 eV, against a bar of 0.30 and 0.82 for predicting no change", "least_change_taken_as_resolved": "0.45 eV"}}}, "warnings": ["Nothing tests how far the two crystals would react in time, or whether this interface could be grown. Other faces, endings or oxygen contents can give very different values."], "substrate": {"formula": "Nb2GaC", "space_group": "P6_3/mmc", "lattice_lengths_A": [3.126, 3.126, 13.54], "face": "(0001)", "cells_in_the_ending": 1, "outer_planes_before_relaxing": "Nb, C at 1.2 Å, Nb at 2.5 Å", "on_the_relaxed_bare_face": "each element's outermost atom lies at a depth of 0.0 Å for Nb, 1.1 Å for C and 4.6 Å for Ga", "bare_work_function_eV": 4.78}, "film": {"formula": "RuAl", "space_group": "Pm-3m", "lattice_lengths_A": [2.979, 2.979, 2.979], "face": "(111)", "cells_in_the_ending": 1, "outer_planes_before_relaxing": "Ru, Al at 0.9 Å, Ru at 1.7 Å, Al at 2.6 Å", "on_the_relaxed_bare_face": "each element's outermost atom lies at a depth of 0.0 Å for Ru and 0.8 Å for Al", "note": "The lattice lengths are the unstrained crystal's, and the bare levels the strained film's.", "bare_work_function_eV": 4.37}, "fit": "4 cells of RuAl(111) on 7 of Nb₂GaC(0001), with [1-10] along [5-4-10], in 59.2 Å² and 112 atoms; the film is strained by −1.8% and −1.8% in the plane and +1.5% along its normal", "values": {"work_of_separation_J_per_m2": 5.25, "shortest_distance_across_A": 2.3, "contact_potential_eV": -0.4}, "standard_errors": {}, "definitions": {"work_of_separation_J_per_m2": "The energy to part the interface into two relaxed slabs, with the film still strained.", "shortest_distance_across_A": "The shortest distance between an atom of the substrate and one of the film.", "contact_potential_eV": "The film's work function less the substrate's, on the bare faces that join."}, "search": ["the learned potential PET-MAD, with D3's dispersion, relaxed 64 placings of 4 pairs of endings, and has a work of separation of 5.57 J/m² for this one", "Nb₂GaC ends, before relaxing and in one cell of its face, in Nb, C at 1.2 Å, Nb at 2.5 Å", "RuAl ends, before relaxing and in one cell of its face, in Ru, Al at 0.9 Å, Ru at 1.7 Å, Al at 2.6 Å"], "other_endings": ["in the same DFT with Nb₂GaC ending in Ga, Nb at 2.2 Å, which ranks 0.20 J/m² behind: contact potential +0.01 eV and work of separation 4.99 J/m², with a bare work function of 4.36 eV for Nb₂GaC and Ru–Ga nearest across (its joined cell's furthest atom, of Ga, moved 1.34 Å; less sure, for a rearranged joined cell)", "in the same DFT with RuAl ending in Al, Ru at 0.9 Å, Al at 1.7 Å, Ru at 2.6 Å, which ranks 0.77 J/m² behind: contact potential −0.11 eV and work of separation 4.49 J/m², with a bare work function of 4.66 eV for RuAl and Al–Nb nearest across (its joined cell's furthest atom, of Al, moved 0.39 Å)"], "bonding": "shortest distance across 2.30 Å (Ru–Nb, the film's atom first); contacts within 1.17 times their covalent radii and 0.7 Å of both atoms' shortest: Ru–Nb 11.8 per nm² at 2.30–2.54 Å, Al–Nb 10.1 per nm² at 2.97–3.16 Å", "structure": {"cell_A": [[-1.563, 8.122, 0.0], [-6.252, -5.415, 0.0], [0.0, 0.0, 38.4]], "symbols": "Ga Nb C Nb Ga Nb C Nb Ga Nb C Nb Ga Nb C Nb Ga Nb C Nb Ga Nb C Nb Ga Nb C Nb Ga Nb C Nb Ga Nb C Nb Ga Nb C Nb Ga Nb C Nb Ga Nb C Nb Ga Nb C Nb Ga Nb C Nb Al Ru Al Ru Al Ru Al Ru Al Ru Al Ru Al Ru Al Ru Al Ru Al Ru Al Ru Al Ru Al Ru Al Ru Al Ru Al Ru Al Ru Al Ru Al Ru Al Ru Al Ru Al Ru Al Ru Al Ru Al Ru Al Ru Al Ru Al Ru", "substrate_atoms": 56, "positions_from_the_learned_potential_A": [[-4.69, -0.91, 7.0], [-3.13, -1.81, 9.1], [-4.69, -2.71, 10.32], [-4.69, -0.9, 11.55], [-3.13, -1.8, 13.71], [-4.68, -0.93, 15.89], [-4.68, -2.71, 17.22], [-3.1, -1.82, 18.48], [-6.25, 1.8, 7.0], [-4.69, 0.9, 9.1], [-6.26, -0.0, 10.32], [-6.25, 1.8, 11.55], [-4.69, 0.9, 13.71], [-6.24, 1.84, 15.85], [-6.21, -0.0, 17.08], [-4.68, 0.93, 18.29], [-3.12, 1.8, 7.0], [-1.57, 0.9, 9.1], [-3.13, -0.0, 10.32], [-3.13, 1.8, 11.55], [-1.56, 0.9, 13.71], [-3.12, 1.81, 15.86], [-3.14, -0.02, 17.09], [-1.58, 0.89, 18.31], [-4.69, 4.51, 7.0], [-3.13, 3.61, 9.1], [-4.69, 2.71, 10.32], [-4.69, 4.51, 11.55], [-3.13, 3.61, 13.71], [-4.71, 4.53, 15.9], [-4.7, 2.75, 17.09], [-3.12, 3.59, 18.31], [-6.25, -3.61, 7.0], [-6.25, 3.61, 9.1], [-0.0, -0.0, 10.32], [-6.25, -3.61, 11.55], [-6.25, 3.61, 13.71], [-6.22, -3.6, 15.9], [-0.01, 0.03, 17.08], [-6.29, 3.6, 18.45], [-1.56, 4.51, 7.0], [-6.25, -1.81, 9.1], [-1.57, 2.71, 10.32], [-1.57, 4.51, 11.55], [-6.25, -1.8, 13.71], [-1.54, 4.49, 15.85], [-1.53, 2.7, 17.08], [-6.24, -1.77, 18.42], [-1.56, -0.91, 7.0], [-1.57, 6.32, 9.1], [-3.13, 5.41, 10.32], [-1.57, -0.9, 11.55], [-1.56, 6.32, 13.71], [-1.6, -0.91, 15.86], [-3.16, 5.38, 17.09], [-1.56, 6.31, 18.15], [-2.42, 4.17, 31.4], [-3.98, -0.34, 30.68], [-3.98, 5.98, 29.73], [-2.42, 4.17, 28.89], [-3.98, -0.34, 28.03], [-3.98, 5.98, 27.16], [-2.42, 4.17, 26.29], [-3.98, -0.34, 25.43], [-3.98, 5.98, 24.54], [-2.42, 4.17, 23.67], [-3.95, -0.34, 22.9], [-3.97, 5.91, 21.84], [-2.25, 4.15, 21.08], [-4.59, 3.79, 20.32], [-1.64, 0.11, 31.4], [-4.76, 3.72, 30.68], [-3.2, 1.92, 29.73], [-1.63, 0.11, 28.89], [-4.76, 3.72, 28.03], [-3.2, 1.92, 27.16], [-1.63, 0.11, 26.29], [-4.76, 3.72, 25.43], [-3.2, 1.92, 24.53], [-1.62, 0.12, 23.69], [-4.78, 3.71, 22.9], [-3.21, 1.93, 21.84], [-1.76, 0.05, 21.15], [-4.11, -0.32, 20.31], [-5.54, 1.47, 31.4], [-0.85, 2.37, 30.68], [-7.11, 3.27, 29.73], [-5.54, 1.47, 28.89], [-0.85, 2.37, 28.03], [-7.1, 3.27, 27.16], [-5.54, 1.47, 26.29], [-0.85, 2.37, 25.43], [-7.1, 3.28, 24.54], [-5.54, 1.46, 23.68], [-0.85, 2.4, 22.89], [-5.58, -4.83, 21.86], [-5.57, 1.57, 21.08], [-1.67, 6.5, 20.44], [-4.76, -2.6, 31.4], [-1.63, 6.43, 30.68], [-6.32, -0.79, 29.73], [-4.76, -2.6, 28.89], [-1.63, 6.43, 28.03], [-6.32, -0.79, 27.16], [-4.76, -2.59, 26.29], [-1.63, 6.43, 25.44], [-6.32, -0.8, 24.54], [-4.76, -2.59, 23.66], [-1.63, 6.42, 22.93], [-6.26, -0.75, 21.85], [-4.76, -2.63, 21.02], [-0.83, 2.19, 20.3]], "relaxed_positions_A": [[-4.69, -0.91, 7.0], [-3.13, -1.81, 9.1], [-4.69, -2.71, 10.32], [-4.69, -0.9, 11.55], [-3.13, -1.8, 13.71], [-4.69, -0.92, 15.91], [-4.7, -2.7, 17.22], [-3.11, -1.78, 18.47], [-6.25, 1.8, 7.0], [-4.69, 0.9, 9.1], [-6.26, -0.0, 10.32], [-6.25, 1.8, 11.55], [-4.69, 0.9, 13.71], [-6.25, 1.84, 15.85], [-6.22, 0.01, 17.09], [-4.7, 0.94, 18.32], [-3.12, 1.8, 7.0], [-1.57, 0.9, 9.1], [-3.13, -0.0, 10.32], [-3.13, 1.8, 11.55], [-1.56, 0.9, 13.71], [-3.13, 1.82, 15.87], [-3.16, -0.01, 17.11], [-1.59, 0.91, 18.32], [-4.69, 4.51, 7.0], [-3.13, 3.61, 9.1], [-4.69, 2.71, 10.32], [-4.69, 4.51, 11.55], [-3.13, 3.61, 13.71], [-4.72, 4.53, 15.91], [-4.7, 2.75, 17.1], [-3.12, 3.62, 18.31], [-6.25, -3.61, 7.0], [-6.25, 3.61, 9.1], [-0.0, -0.0, 10.32], [-6.25, -3.61, 11.55], [-6.25, 3.61, 13.71], [-6.24, -3.59, 15.91], [-0.03, 0.04, 17.09], [-6.26, 3.6, 18.46], [-1.56, 4.51, 7.0], [-6.25, -1.81, 9.1], [-1.57, 2.71, 10.32], [-1.57, 4.51, 11.55], [-6.25, -1.8, 13.71], [-1.55, 4.5, 15.85], [-1.54, 2.71, 17.1], [-6.28, -1.78, 18.45], [-1.56, -0.91, 7.0], [-1.57, 6.32, 9.1], [-3.13, 5.41, 10.32], [-1.57, -0.9, 11.55], [-1.56, 6.32, 13.71], [-1.6, -0.91, 15.85], [-3.16, 5.4, 17.09], [-1.57, 6.33, 18.16], [-2.39, 4.14, 31.42], [-3.95, -0.38, 30.7], [-3.95, 5.94, 29.75], [-2.39, 4.14, 28.91], [-3.95, -0.38, 28.05], [-3.95, 5.94, 27.18], [-2.39, 4.14, 26.31], [-3.95, -0.38, 25.45], [-3.96, 5.94, 24.55], [-2.4, 4.14, 23.68], [-3.91, -0.37, 22.92], [-3.95, 5.88, 21.83], [-2.23, 4.14, 21.1], [-4.58, 3.75, 20.34], [-1.61, 0.07, 31.42], [-4.74, 3.69, 30.7], [-3.17, 1.88, 29.75], [-1.61, 0.07, 28.91], [-4.74, 3.68, 28.05], [-3.17, 1.88, 27.18], [-1.61, 0.08, 26.31], [-4.74, 3.68, 25.45], [-3.17, 1.88, 24.54], [-1.59, 0.08, 23.69], [-4.77, 3.67, 22.92], [-3.17, 1.91, 21.8], [-1.72, -0.01, 21.14], [-4.08, -0.34, 20.33], [-5.52, 1.43, 31.42], [-0.83, 2.33, 30.7], [-7.08, 3.23, 29.75], [-5.52, 1.43, 28.91], [-0.83, 2.33, 28.05], [-7.08, 3.23, 27.18], [-5.52, 1.43, 26.31], [-0.83, 2.33, 25.45], [-7.07, 3.24, 24.55], [-5.51, 1.42, 23.69], [-0.83, 2.37, 22.92], [-5.57, -4.85, 21.82], [-5.53, 1.54, 21.12], [-1.6, 6.45, 20.45], [-4.74, -2.63, 31.42], [-1.61, 6.39, 30.7], [-6.3, -0.83, 29.75], [-4.74, -2.63, 28.91], [-1.61, 6.39, 28.05], [-6.3, -0.83, 27.18], [-4.73, -2.63, 26.31], [-1.61, 6.39, 25.46], [-6.3, -0.83, 24.55], [-4.74, -2.62, 23.66], [-1.6, 6.38, 22.95], [-6.22, -0.79, 21.83], [-4.72, -2.66, 21.01], [-0.82, 2.17, 20.32]], "largest_force_eV_per_A": 0.04}, "run_times": ["structure search with the learned potential PET-MAD and D3 (112 atoms): 212 s on 16 vCPUs (AMD EPYC).", "r²SCAN+rVV10 relaxation of a slab in our DFT code, 7 runs (56 to 112 atoms): 24 to 304 s each on 16 vCPUs (AMD EPYC, Intel Xeon).", "r²SCAN+rVV10 single point of a slab in our DFT code, 3 runs (112 atoms): 151 to 153 s each on 60 vCPUs (AMD EPYC).", "r²SCAN+rVV10 single point of a slab in our DFT code, 4 runs (56 atoms): 35 to 163 s each on 16 vCPUs (AMD EPYC, Intel Xeon)."]}